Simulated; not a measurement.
{"formula": "Pd2GeO6", "space_group": "C2/m", "property": "Seebeck coefficient against doping and temperature", "of": {"carriers": "electrons"}, "method": {"name": "Boltzmann equation at a constant relaxation time, on r²SCAN's bands with spin–orbit coupling and without rVV10", "program": "The DFT code and BoltzTraP2 26.3.1", "known_error": "In our only tests with gaps over 1 eV in r²SCAN, on three oxides and TiCoSb, whose gaps reach 2.2 eV, it fell short of all 14 measured coefficients, typically by a third."}, "notes": ["BoltzTraP2 interpolated the bands from 252 k-points that symmetry leaves distinct, and misses further points near the edges by about 1 meV.", "Each mass is that of one parabolic band with as many electrons and the same conductivity or Seebeck coefficient.", "The values without an axis are for grains of all orientations side by side. In so low a symmetry the axes are the conductivity's principal ones, which are found anew at each doping and temperature.", "While one sign of carrier conducts, the coefficient depends on how the relaxation time changes with energy, and not on its length. The second set of values has scattering in proportion to the density of states, which in doped crystals missed measurements by more, nearly always falling short, and sometimes had the wrong sign.", "Doping only moves the Fermi level in the static crystal's bands, which is crude at 10²¹ per cm³. Phonon drag and polarons are left out, and whether the crystal can be so doped or so heated isn't calculated.", "The remaining notes are on the crystal's structure and ground state.", "In our tests on compounds of Rh, Ir, Pd, Pt or Au with oxygen or a halogen, the gap in r²SCAN+rVV10 was typically 30 to 50% narrower than HSE06's, which may itself be too wide."], "caution": "Some of these results are doubtful; see the notes after them.", "structure": {"cell": {"a": 12.231, "b": 2.971, "c": 5.565, "beta": 96.67}, "sites": [["Pd", "4i", 0.3362, 0, 0.6696], ["Ge", "2a", 0, 0, 0], ["O", "4i", 0.1545, 0, 0.0885], ["O", "4i", 0.1725, 0, 0.5713], ["O", "4i", 0.4984, 0, 0.7743]], "relaxed_in": "r²SCAN+rVV10", "starting_structure": "a calculated one from the Alexandria database"}, "values": {"net_doping_per_cm3": [1e+18, 1e+19, 1e+20, 1e+21], "seebeck_coefficient_microvolt_per_K": {"300 K": [-509, -314, -142, -68], "600 K": [-637, -440, -256, -127], "900 K": [-724, -527, -335, -174]}, "seebeck_coefficient_with_scattering_by_density_of_states_microvolt_per_K": {"300 K": [-448, -254, -85, -15], "600 K": [-542, -345, -157, -30], "900 K": [-610, -412, -219, -62]}, "seebeck_coefficient_by_axis_microvolt_per_K": {"best conducting": {"300 K": [-510, -314, -142, -64], "600 K": [-632, -436, -250, -122], "900 K": [-718, -522, -329, -169]}, "second": {"300 K": [-510, -315, -146, -75], "600 K": [-649, -452, -269, -136], "900 K": [-738, -542, -349, -184]}, "third": {"300 K": [-507, -311, -139, -66], "600 K": [-632, -435, -250, -124], "900 K": [-718, -521, -329, -168]}}, "conductivity_over_relaxation_time_1e18_per_ohm_m_s": {"300 K": [0.026, 0.26, 2.5, 21], "600 K": [0.023, 0.23, 2.2, 19], "900 K": [0.019, 0.19, 1.9, 16]}, "conductivity_over_relaxation_time_by_axis_1e18_per_ohm_m_s": {"best conducting": {"300 K": [0.04, 0.4, 3.8, 30], "600 K": [0.035, 0.35, 3.4, 27], "900 K": [0.029, 0.28, 2.8, 23]}, "second": {"300 K": [0.021, 0.2, 2.0, 19], "600 K": [0.019, 0.19, 1.9, 18], "900 K": [0.017, 0.17, 1.7, 15]}, "third": {"300 K": [0.017, 0.17, 1.6, 13], "600 K": [0.015, 0.15, 1.4, 12], "900 K": [0.012, 0.12, 1.2, 10]}}, "undoped_seebeck_coefficient_microvolt_per_K": {"900 K": -530}, "undoped_seebeck_coefficient_with_scattering_by_density_of_states_microvolt_per_K": {"900 K": -809}, "undoped_seebeck_coefficient_by_axis_microvolt_per_K": {"best conducting": {"900 K": -518}, "second": {"900 K": -491}, "third": {"900 K": -617}}, "undoped_conductivity_over_relaxation_time_1e18_per_ohm_m_s": {"900 K": 0.00084}, "undoped_conductivity_over_relaxation_time_by_axis_1e18_per_ohm_m_s": {"best conducting": {"900 K": 0.0013}, "second": {"900 K": 0.00076}, "third": {"900 K": 0.00051}}, "undoped_carriers_of_each_sign_per_cm3": {"900 K": 3.4e+16}, "fermi_level_above_the_conduction_band_bottom_eV": {"300 K": [-0.09, -0.02, 0.06, 0.22], "600 K": [-0.24, -0.12, 0.01, 0.2], "900 K": [-0.43, -0.25, -0.07, 0.15]}, "conductivity_mass_in_electron_masses": {"300 K": [1.1, 1.1, 1.1, 1.4], "600 K": [1.2, 1.2, 1.3, 1.5], "900 K": [1.5, 1.5, 1.5, 1.7]}, "seebeck_mass_in_electron_masses": {"300 K": [1.1, 1.1, 1.2, 2.3], "600 K": [1.5, 1.5, 1.6, 2.4], "900 K": [2.0, 2.0, 2.1, 2.5]}, "highest_power_factor_over_relaxation_time_1e10_W_per_m_K2_s": {"300 K": 9.4, "600 K": 30, "900 K": 49}, "doping_at_that_power_factor_per_cm3": {"300 K": 1e+21, "600 K": 1e+21, "900 K": 1e+21}, "seebeck_coefficient_at_that_power_factor_microvolt_per_K": {"300 K": -68, "600 K": -127, "900 K": -174}, "with_a_coefficient_of_at_least_100_microvolt_per_K": {"highest_power_factor_over_relaxation_time_1e10_W_per_m_K2_s": {"300 K": 6.2}, "doping_at_that_power_factor_per_cm3": {"300 K": 3e+20}, "seebeck_coefficient_at_that_power_factor_microvolt_per_K": {"300 K": -100}}, "gap_of_these_bands_eV": 1.54}, "ground_state": {"method": "r²SCAN+rVV10", "program": "dft", "energy_above_hull_meV_per_atom": 76, "magnetic_order": "none"}, "notes_on_the_results": {"notes": ["The bands have a gap of 1.54 eV, against a gap of 1.53 eV without spin–orbit coupling.", "Within 0.3 eV of their bottom, the conduction bands have minima at Γ (one valley) and at a point near k = (0, 0.29, 0.5) (2 valleys, 0.15 eV higher). Here k is in the reciprocal axes of the conventional cell. Valleys with a barrier of under 15 meV between them count as one.", "The undoped values hang on the gap, and the coefficient above all on the assumption that electrons and holes have the same relaxation time. At 900 K they hold only for a perfect crystal, since a real one's defects can outnumber so few carriers. At 900 K the coefficient can be tens of μV/K off, since the sums count no state over 18 kT from the Fermi level. At 300 and 600 K the gap is too wide for the sums to give them.", "The highest power factor is sought among the dopings of 10¹⁷ to 10²¹ per cm³ that give the coefficient the carriers' own sign, and leave the Fermi level within 0.5 eV of the gap. At 300, 600 and 900 K it is still rising at one of those limits. At 300 K its coefficient is under 100 μV/K in size, so the carriers' own conduction of heat would leave a poor thermoelectric."]}, "run_times": {"this_property": ["r²SCAN single point, 2 runs (9 atoms): 6 s (96 k-points) and 18 s (450 k-points) on 4 vCPUs (AMD EPYC).", "r²SCAN single point with band energies, 3 runs (9 atoms, 96 k-points): from 8 s (bands at 15 k-points) to 14 s (bands at 183 k-points) on 4 vCPUs (AMD EPYC), summing to 35 s.", "r²SCAN+SOC single point with band energies, 2 runs (9 atoms, 96 k-points): 14 s (bands at 164 k-points) and 22 s (bands at 128 k-points) on 16 vCPUs (Intel Xeon).", "BoltzTraP2, band interpolation and Boltzmann transport (9 atoms, 9 bands, 252 irreducible k-points): 7 s on 4 vCPUs (AMD EPYC).", "BoltzTraP2, band interpolation and search for valleys (9 atoms, 9 bands, 252 irreducible k-points): 4 s on 4 vCPUs (AMD EPYC).", "Together these used 14 vCPU-minutes."]}}